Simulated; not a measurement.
{"film": "RuAl", "face": "RuAl(110)", "precursor": "Ru(tmm)(CO)3", "co_reactants": ["AlCl3", "H2"], "abbreviations": {"tmm": "trimethylenemethane, C4H6"}, "about": "A calculated cycle of thermal atomic layer deposition (ALD), in growth on one face of the film itself, so it says nothing of nucleation on another material. Its values are calculated, and use a measurement only where they say so. The precursor and the process may never have been tried, and volatility wasn't calculated. * marks an adsorbed species, (g) a gas and (s) a solid. Formulas show which atoms are joined, and no multiple bonds.", "caveat": "In rev-vdW-DF2's tests of this slab with Cl, CO and an adatom, a finer k-mesh than the energies' moved an energy of adsorption by up to 0.007 eV (0.4%), a wider cell (where the site was the same) by 0.01 eV (0.6%), and more held layers by 0.05 eV (2.7%), where the percentages are of those energies' mean size. The clean slab has no moment in rev-vdW-DF2, but r²SCAN+rVV10 has a magnetic state that is 1 meV an atom lower, which isn't used.", "series": ["Thermal ALD on RuAl(110) with AlCl3 and then H2, in which the metal's precursor changes", "Thermal ALD on RuAl(110) from Ru(tmm)(CO)3, in which the co-reactant changes", "Thermal ALD from Ru(tmm)(CO)3 and AlCl3 and then H2, in which the film or its face changes"], "conditions": "Ru(tmm)(CO)3 at 10 Pa for 2 s, then AlCl3 at 100 Pa for 10 s, then H2 at 100 Pa for 10 s, each followed by 5 s in vacuum. Single AlCl3 units are in equilibrium with larger molecules, which are taken to land as such units with no barrier.", "method": {"slab": "The slab was cut from the crystal at rev-vdW-DF2's lattice (a = 2.993 Å), and is 6.3 Å thick, with its lowest 50% of atoms held and Al and Ru outermost. In rev-vdW-DF2 its surface energy is 42% above that of the lowest face that was tried, (100), at chemical potentials midway between those of the film's equilibria with its two neighbouring solids.", "dft": "Plane-wave PAW DFT in our DFT code. Each adsorbed fragment and each step was calculated alone on a slab about 11 to 14 Å wide. Learned potentials proposed poses and paths, and rev-vdW-DF2 gave the structures and the adsorbates' harmonic vibrations. r²SCAN+rVV10, optB88-vdW and RPBE are single points on those. optB88-vdW is close kin to rev-vdW-DF2, so their agreement shows little. RPBE has no dispersion, and can leave a molecule unbound on those structures, which acts as a false barrier to its landing, so its kinetics means little for bulky precursors. r²SCAN+rVV10 would make this slab a magnet, so for states with a moment it ran without spin, and rev-vdW-DF2's change with spin was added. ", "network": "The steps were listed by rule: the loss of each ligand, the scissions of small fragments, chosen transfers of H and of ligands, and the ways to volatile products. A step outside that list may be faster. A metal complex or silane that any of our cycles doses is taken only in the pose in which it lands, even where a step makes it on the face. Some have a form that is lower by 0.2 to about 2 eV, so such a step can be far too slow. A larger ligand breaks down only by the one or two routes that a rough search with the learned potential PET-MAD found easiest, and takes H in one order. That choice matters: for one Ru precursor, adding other cycles' carbon fragments cut the growth 7 to 600 times, and the precursor's own deposition thousands of times. The co-reactant by itself runs on all this cycle's steps, which depend on the precursor's ligands, so its own deposit, and whether growth counts as self-limited, can differ greatly between cycles on one face.", "rates": "Harmonic transition-state theory, on the adsorbates' own modes less a saddle's lowest, with those under 50 cm⁻¹ raised to that, and ideal gases with their full entropy. There's no tunnelling, and equivalent paths count once. Diffusion and a molecule's landing in its adsorbed state are assumed to have no barrier. An atom joins or leaves a solid, with no barrier, as a bare adatom. On a flat face a lone one usually lies well above the solid, so the last ligand may leave more easily at a real step or island. A metal atom can also do so with one of the face's O, as at a kink, and in a further run with one halogen. Either can give etching, which may or may not be real. Where DFT's layers of a compound film's own elements, or of Al or Zn, gather into islands, atoms also pass straight between those and the solids, which can speed etching as well as growth, though a step's values are a lone adatom's. Other atoms first have to leave theirs.", "simulation": "Our own mean-field rate equations, with 15 sites a nm² and nothing fitted to measurements, ran from the clean face for up to 100 cycles. Residues can go on building up for thousands, so even a growth that isn't marked as still changing may later fall, or stop. By-products never return, one with a metal, Si or B but no C or H leaves no faster than its vapour pressure in that functional allows (where it isn't also a reactant, and the calculated solids and 100 Pa of O2 can make it up; RPBE's is often many powers of ten above the others', and can give false etching), and the face keeps its structure. In a cycle, residues stay on top and block the face, and a solid that their chemical potentials favour is only noted. The precursor was also run by itself, on the steps that all its cycles on this face share, and once more with its metal's carbides, nitrides, oxides and phosphides free to grow and one atomic layer of the film within reach. Any carbon of its own can also become graphite, with no barrier, in a third such run, and in no other. In those three its own O, and its N except on a nitride, are crowded as its other fragments are. No other solid has a surface of its own, so the model can miss the growth of an oxide that ends a real window. The cycles ended sooner only where they repeated exactly, or were very slow to integrate. Any others are marked as still changing if their deposit varied by over 5% plus 0.005 atoms a nm² in the last 30, unless they swing. A swing's mean can depend on the time steps. The metal and each calculated compound of the film's two elements can grow, with no barrier to nucleation or to mixing, though a bare metal atom reaches a compound only through its pure solid, and one atomic layer of the earlier film can react in each cycle, or in the whole of a reactant's run by itself. Many windows rest on that depth. Bare foreign adatoms that are under 1e-20 a site name no solid, unless the face also holds islands of them, or bare carbon chains. A gas whose solids weren't calculated is assumed to have another halide's vapour pressure: RuCl3 takes RuI3's. In rev-vdW-DF2 at 300 °C, 37 pairs of one metal's like chlorides, bromides and iodides, of which at least one was under 100 Pa, differed by a mean 0.8 powers of ten (6% of the free energy of vaporisation), and Mo's and Rh's fluorides by up to 4.", "crowding": "A fragment's binding weakens as in DFT's layers of it, or of one with the same two or more atoms other than H, and steeply beyond the densest, which a small cell can make too sharp for a large ligand. Any other, and NH3, is raised by the layer's spreading pressure times its van der Waals footprint, and if it's volatile by at most its binding. Any attraction in DFT's layers is left out, unless single atoms gather into islands. A gas with a calculated vapour pressure counts as volatile above 1e-4 Pa, a sharp switch that can itself start or stop the growth. Only this cycle's own layers lend their curves, so another cycle on this face may crowd the same fragment differently. A molecule that may lie on top of the layer takes almost no room, so one that evaporates slowly can pile up past a layer. A metal complex's saddle is raised as its reactants are, and any other by the mean of its two sides. There are no hydrogen bonds between unlike species, so NH3 and H2O are hindered too much. In 5678 of our rev-vdW-DF2 calculations of a fragment or a saddle in a layer of another, made after this rule was chosen, the mean rise was 0.52 eV, and 0.80 eV by this rule, whose mean error was 0.50 eV (77% of the rises' mean size). 40% of those layers were of O, CO, Cl or F, and 75% on pure metals. A full layer can jam, since a step's products need their whole size in it, which can give a false lack of growth. Growth can be very sensitive to those sizes: making one residue 7% smaller cut one cycle's a hundredfold, and giving fragments that differ only in H their own sizes, in place of one, moved some onsets by over 200 K, in several functionals alike. The model also assumes that H crowds only H, that bare metal atoms crowd only each other, that a co-reactant's own O, N, halogen, Si, B, Al or Zn species crowd only each other (but for O beside a halide or oxide precursor), and that all the rest crowd each other. In DFT's layers those groups do crowd each other. The assumption stands in for a real layer's defects and for reactions on top of it, so the groups' amounts can add up to more than a real face holds. One further run has a single group. Where a layer was calculated in two cells, and its lone fragment binds more strongly in the wider one than in the narrower, that gain is left out, as is any smaller repulsion."}, "checks_against_measurements": ["This model missed our pass mark against published processes (70% of each outcome right, and temperatures within 50 K, better than guessing their median and 75% in order). So did an earlier version, whose cases guided its changes. It ran at its own doses, on flat faces, and is fitted to no case, but wasn't built blind to any. Growth counted, self-limited or not, at any temperature that the paper tried, unless one foreign solid stayed favoured. The figures are rev-vdW-DF2's. Its new cases are too few for a pass. Of 6 processes that grew the metal, it grew it in 3, but all of those are just old cases with one more dose. In 6 that grew an oxide or a nitride, it grew no metal, but nothing else either. For 7 precursors, its temperatures of decomposition were a mean 219 K from the published ones (42% of the absolute temperature; +162 K with its sign), or 120 K (23%; +40 K) if their carbon can become graphite, against 85 K for guessing their median. Many of the published ones are only upper bounds, and one is disputed. On the old cases, which are no test of the changes, it grew the metal in 19 of the 24 that did (RPBE in 4, and rev-vdW-DF2 in 2 if every adsorbate crowds every other), and wrongly in 3 of the 11 that didn't. It was off by 78 K (16%; +58 K) in 18 lowest reported temperatures of growth, against 47 K for guessing, and by 267 K (50%; +255 K) in 8 of decomposition, or 126 K (24%; +37 K) with graphite, against 86 K. Temperatures outside 50 to 650 °C count as those ends, and without graphite 9 of the 15 precursors didn't decompose below 650 °C. Most of the processes that grew the metal burn the ligands of Ru, Rh or Ir, and none confirms the model's growth from a chloride, or of a silicide or an aluminide.", "The model also missed our pass mark on published processes for Co, Cu, Ni, Pt, W and four nitrides, with no silicide or aluminide among them. They were listed beforehand, but the model was then changed after runs on closely related cycles, and a few weren't calculated. In rev-vdW-DF2 it grew the metal in 13 of 15 that did (7 if every adsorbate crowds every other, and 4 in RPBE), though two of those were only a Cu precursor's own decomposition. The count stayed at 13 until more of nitrogen's steps were added, which made it 14, but that came after these results had been seen, so the gain is no test. It grew the metal in just 2 of 12 more that had been set aside as poorer tests. It grew a conducting nitride in 2 of 10 that did, and only from 450 °C. Of 28 that gave an oxide, another nitride or nothing, it wrongly grew the conductor in 11 (4 with that crowding), and nothing in 14. With O₂ or O₃ as the only co-reactant, all 12 processes of Co, Cu, Ni and W really gave oxides, but it gave the metal in 7. It was off by a mean 122 K (23% of the absolute temperature; +89 K with its sign) in 11 lowest reported temperatures of growth, most of all on the nitrides, against 79 K for guessing their median. In 11 temperatures of decomposition, many only bounds and none on Cu or Ni, it was off by 264 K (51%; +264 K), or 135 K (26%; +84 K) with graphite, against 66 K. Those figures count as 650 °C the 2 that didn't grow below that, and the 7 that didn't decompose (1 with graphite).", "Against the tabulated enthalpies of 26 whole reactions of 12 precursors (halides, carbonyls and RuO₄), for each molecule of precursor, the mean absolute error was 1.57 eV (47% of the mean size) in rev-vdW-DF2, 1.59 (47%) in r²SCAN+rVV10, 1.94 (57%) in optB88-vdW and 1.76 (52%) in RPBE. Every one was too far uphill in every method, so the methods' spread doesn't show this error. VASP repeated three of them in all but RPBE, and was a further 0.05 to 0.36 eV uphill (2% to 13% of the error). In rev-vdW-DF2, 93 differences between them of over 0.3 eV (5.1 on average) were 15% off, and 95% had the right sign. So rev-vdW-DF2 missed our pass mark (0.5 eV and 15%). For 3 that burn two precursors' ligands, the mean absolute error was 5.53 eV (8.9% of the mean size) in rev-vdW-DF2, 4.46 (7.1%) in r²SCAN+rVV10, 5.67 (9.1%) in optB88-vdW and 4.88 (7.8%) in RPBE. So rev-vdW-DF2 missed our pass mark (the same).", "Against 15 barriers of small molecules on Ru, Rh, Ir and NiAl, derived from measurements (three are those of functionals that match molecular beams, one of them RPBE), the mean absolute error was 0.41 eV (46% of the mean size) in rev-vdW-DF2, 0.50 (55%) in r²SCAN+rVV10, 0.35 (39%) in optB88-vdW and 0.16 (18%) in RPBE. On average rev-vdW-DF2 put the 7 from the gas 0.56 eV (77%) too low, the 5 splittings on the surface 0.29 eV (31%) too low and the 3 recombinations 0.28 eV (22%) too high. In rev-vdW-DF2, 29 differences between them of over 0.2 eV (0.87 on average) were 58% off, and 86% had the right sign. So rev-vdW-DF2 missed our pass mark (0.2 eV and 25%, with differences under 50% off and 85% right in sign). RPBE met it. Trends between faces are barely tested. No measured case had a halogen, a precursor or a large ligand, or was on Mo or a silicide.", "Against 9 binding energies of H, O and small molecules on Ru, Rh and Ir, derived from measurements, the mean absolute error was 0.33 eV (29% of the mean size) in rev-vdW-DF2, 0.49 (43%) in r²SCAN+rVV10, 0.33 (29%) in optB88-vdW and 0.29 (25%) in RPBE. In rev-vdW-DF2, all of them were too strong. RPBE's error is mostly that of NH₃ and two alkanes, which it binds too weakly or not at all. In rev-vdW-DF2, 7 differences between them of over 0.2 eV (0.61 on average) were 25% off, and 100% had the right sign. So rev-vdW-DF2 missed our pass mark (0.2 eV and 25%, with differences under 50% off and 85% right in sign). Trends between faces are barely tested. No measured case had a halogen, a precursor or a large ligand, or was on Mo or a compound."], "this_network": {"fragments": 77, "steps": {"with a saddle": 101, "with no saddle on their lowest proposed path": 2, "with an estimated top": 3, "dropped, since a fragment of theirs falls apart by itself": 2}, "layers": 15}, "how_steps_are_given": "Each functional's list is the reaction energy and the barrier (electronic, in eV), and log10 of the rate constant per second at 200, 300 and 400 °C. All are for the bare face, and count from reactants that lie apart, so crowding changes them. A rate is the constant times each reactant's coverage, and a landing's is for one site at its dose's pressure. The bonds and the prefactor are rev-vdW-DF2's, and the prefactor goes with the electronic barrier at 300 °C. The lists of fastest steps rank only scissions, chosen transfers and desorption, and not additions or most other reverse steps, which may be faster.", "cycle": {"simulation": "rev-vdW-DF2's at 300 °C", "outcome": "self-limited growth, off the film's composition", "its last cycle's balance for each Ru atom, to two figures, without traces but with side reactions, which an endless supply of gas can make huge": "Ru(tmm)(CO)3(g) + 2.8 H2(g) → 0.066 RuAl(s) + 0.93 Ru(s) + 0.65 CH3CHCH2(g) + 0.18 C2H4(g) + 3 CO(g) + 1.7 CH4(g) + 0.2 HCl(g)", "route": "One closed route along that cycle's net flows, for one unit of Ru. Others run beside it, so its net reaction needn't be the balance. On balance this route takes up no AlCl3.", "net": {"reaction": "Ru(tmm)(CO)3(g) + 5 H2(g) → Ru(s) + 3 CO(g) + 4 CH4(g)", "electronic energy, and free energy at 200, 300 and 400 °C with each gas at 1 bar, in eV": {"rev-vdW-DF2": [-2.02, -2.51, -2.74, -2.93], "r²SCAN+rVV10": [-2.33, -2.83, -3.05, -3.25], "optB88-vdW": [-2.04, -2.54, -2.76, -2.96], "RPBE": [-2.65, -3.14, -3.37, -3.56]}, "agreement": "The functionals agree on the sign at 300 °C, where they differ by up to 0.63 eV, or 21% of its mean size.", "by_other_methods": {"about": "Enthalpy at 298 K, partly from measurement. The gases and the solid's free atoms are in each method, in Gaussians, with rev-vdW-DF2's vibrations. The atoms condense by their elements' measured enthalpies of sublimation (CRC Handbook, 2000), and a compound forms from its elements in rev-vdW-DF2. It has no spin–orbit coupling, whose lowering of a heavy atom would put deposition further downhill. No rate or simulation uses it. Against the tabulated enthalpies of 12 reductions of gaseous halides and oxides by H₂, the mean absolute error was 0.46 eV (20% of the mean size) in ωB97M-V, 0.55 (23%) in ωB97M(2) and 0.35 (15%) in CCSD(T). So ωB97M-V missed our pass mark (0.5 eV and 15%). On the 26 reactions by which the slabs' methods were checked, the mean absolute error was 0.72 eV (21% of the mean size) in ωB97M-V, 0.85 (25%) in ωB97M(2) and 0.32 (9.4%) in CCSD(T). On the 3 that burn ligands, the mean absolute error was 1.68 eV (2.7% of the mean size) in ωB97M-V, 1.68 (2.7%) in ωB97M(2) and 0.32 (2.1%) in CCSD(T) (on the 1 that gave a value). No scored case had Rh or Ir.", "enthalpy_at_25_°C_eV": {"CCSD(T)": -2.52, "ωB97M-V": -3.2, "ωB97M(2)": -2.26}}}, "doses": [{"dose": "Ru(tmm)(CO)3", "sum": "Ru(tmm)(CO)3(g) → Ru(s) + 4/3 CCC* + 3 CO(g) + 3 H2(g)", "steps": [{"step": "Ru(tmm)(CO)3(g) → Ru(tmm)(CO)3*", "rev-vdW-DF2": [-3.09, 0.0, 3.7, 3.7, 3.6], "r²SCAN+rVV10": [-3.51, 0.0, 3.7, 3.7, 3.6], "optB88-vdW": [-2.9, 0.0, 3.7, 3.7, 3.6], "RPBE": [-0.92, 0.0, 3.7, 3.7, 3.6]}, {"step": "Ru(tmm)(CO)3* → Ru(CH2C(CH)CH2)(CO)3* + H*", "rev-vdW-DF2": [-1.48, 10.9, 11.3, 11.5], "r²SCAN+rVV10": [-1.9, 0.23, 11.6, 11.8, 12.0], "optB88-vdW": [-1.26, 0.4, 9.8, 10.3, 10.7], "RPBE": [-0.95, 0.43, 9.4, 10.0, 10.4], "bonds_at_the_saddle": "C–H 1.58 Å", "log10_prefactor": 13.8}, {"step": "Ru(CH2C(CH)CH2)(CO)3* → Ru(CO)3* + CH2C(CH)CH2*", "rev-vdW-DF2": [0.38, 0.73, 5.6, 6.9, 7.9], "r²SCAN+rVV10": [0.34, 0.75, 5.4, 6.7, 7.7], "optB88-vdW": [0.39, 0.7, 6.0, 7.2, 8.1], "RPBE": [0.21, 0.66, 6.4, 7.6, 8.4], "bonds_at_the_saddle": "Ru–C 2.62 Å", "log10_prefactor": 13.4}, {"step": "Ru(CO)3* → Ru(CO)2* + CO*", "rev-vdW-DF2": [-0.23, 0.09, 11.9, 12.0, 12.2], "r²SCAN+rVV10": [-0.16, 0.09, 11.8, 12.0, 12.1], "optB88-vdW": [-0.3, 0.06, 12.2, 12.3, 12.4], "RPBE": [-0.45, 0.07, 12.0, 12.1, 12.2], "bonds_at_the_saddle": "Ru–C 2.35 Å", "log10_prefactor": 12.8}, {"step": "CH2C(CH)CH2* → CH2C(C)CH2* + H*", "rev-vdW-DF2": [-0.03, 0.58, 7.7, 8.6, 9.3], "r²SCAN+rVV10": [-0.12, 0.63, 7.2, 8.2, 9.0], "optB88-vdW": [0.02, 0.63, 7.2, 8.2, 9.0], "RPBE": [0.0, 0.66, 6.8, 7.9, 8.7], "bonds_at_the_saddle": "C–H 1.61 Å", "log10_prefactor": 13.8}, {"step": "CH2C(C)CH2* → CH2C(C)CH* + H*", "rev-vdW-DF2": [-0.04, 0.67, 7.3, 8.3, 9.0], "r²SCAN+rVV10": [-0.18, 0.65, 7.5, 8.4, 9.1], "optB88-vdW": [0.03, 0.74, 6.4, 7.6, 8.4], "RPBE": [0.02, 0.75, 6.4, 7.5, 8.4], "bonds_at_the_saddle": "C–H 1.60 Å", "log10_prefactor": 14.1}, {"step": "CH2C(C)CH* → CH2CC* + CH*", "rev-vdW-DF2": [-0.52, 0.44, 9.0, 9.8, 10.3], "r²SCAN+rVV10": [-0.57, 0.44, 9.1, 9.8, 10.4], "optB88-vdW": [-0.52, 0.44, 9.0, 9.8, 10.3], "RPBE": [-0.52, 0.48, 8.6, 9.5, 10.1], "bonds_at_the_saddle": "C–C 2.02 Å", "log10_prefactor": 13.7}, {"step": "Ru(CO)2* → Ru(CO)* + CO*", "rev-vdW-DF2": [0.37, 0.37, 9.3, 10.0, 10.5], "r²SCAN+rVV10": [0.47, 0.47, 8.8, 9.6, 10.2], "optB88-vdW": [0.3, 0.3, 10.0, 10.6, 11.0], "RPBE": [0.12, 0.19, 11.2, 11.6, 11.9], "bonds_at_the_saddle": "Ru–C 3.16 Å", "log10_prefactor": 13.3}, {"step": "CH2CC* → CHCC* + H*", "rev-vdW-DF2": [-0.17, 0.47, 9.0, 9.7, 10.1], "r²SCAN+rVV10": [-0.34, 0.41, 9.6, 10.2, 10.6], "optB88-vdW": [-0.1, 0.55, 8.1, 8.9, 9.5], "RPBE": [-0.06, 0.56, 8.0, 8.9, 9.4], "bonds_at_the_saddle": "C–H 1.52 Å", "log10_prefactor": 13.8}, {"step": "CHCC* → CCC* + H*", "rev-vdW-DF2": [0.17, 0.91, 4.9, 6.4, 7.4], "r²SCAN+rVV10": [0.06, 0.89, 5.1, 6.6, 7.6], "optB88-vdW": [0.23, 0.98, 4.1, 5.7, 6.9], "RPBE": [0.24, 0.98, 4.1, 5.8, 6.9], "bonds_at_the_saddle": "C–H 1.55 Å", "log10_prefactor": 14.4}, {"step": "Ru(CO)* → Ru* + CO*", "note": "Its lowest proposed path had no saddle. Any further barrier is the height of a pose on that path over the lowest one.", "rev-vdW-DF2": [-0.49, 0.0, 13.0, 13.1, 13.1], "r²SCAN+rVV10": [-0.41, 0.0, 13.0, 13.1, 13.1], "optB88-vdW": [-0.53, 0.0, 13.0, 13.1, 13.1], "RPBE": [-0.58, 0.0, 13.0, 13.1, 13.1], "log10_prefactor": 13.1}, {"step": "CO* → CO(g)", "times": "3", "rev-vdW-DF2": [2.26, 2.26, -7.7, -3.7, -0.9], "r²SCAN+rVV10": [2.42, 2.42, -9.4, -5.1, -2.1], "optB88-vdW": [2.2, 2.2, -7.1, -3.2, -0.5], "RPBE": [1.9, 1.9, -3.9, -0.5, 1.8], "log10_prefactor": 16.2}, {"step": "CH* → C* + H*", "times": "1/3", "rev-vdW-DF2": [-0.02, 0.95, 4.3, 5.9, 7.0], "r²SCAN+rVV10": [-0.11, 0.96, 4.2, 5.8, 6.9], "optB88-vdW": [0.02, 1.0, 3.8, 5.5, 6.6], "RPBE": [0.03, 1.01, 3.7, 5.4, 6.6], "bonds_at_the_saddle": "C–H 1.61 Å", "log10_prefactor": 14.3}, {"step": "2 CH* → C2H2*", "times": "1/3", "rev-vdW-DF2": [0.08, 1.38, -2.6, 0.0, 1.8], "r²SCAN+rVV10": [0.22, 1.51, -4.0, -1.2, 0.8], "optB88-vdW": [0.03, 1.34, -2.1, 0.4, 2.2], "RPBE": [0.1, 1.41, -2.9, -0.3, 1.6], "bonds_at_the_saddle": "C–C 2.08 Å", "log10_prefactor": 12.1}, {"step": "C2H2* → CHC* + H*", "times": "1/3", "rev-vdW-DF2": [0.31, 1.27, 2.0, 4.1, 5.7], "r²SCAN+rVV10": [0.24, 1.32, 1.4, 3.6, 5.2], "optB88-vdW": [0.33, 1.31, 1.5, 3.7, 5.3], "RPBE": [0.37, 1.26, 2.1, 4.2, 5.7], "bonds_at_the_saddle": "C–H 1.53 Å", "log10_prefactor": 15.3}, {"step": "CHC* → C2* + H*", "times": "1/3", "rev-vdW-DF2": [0.3, 1.2, 2.0, 4.0, 5.5], "r²SCAN+rVV10": [0.21, 1.2, 2.0, 4.0, 5.5], "optB88-vdW": [0.31, 1.24, 1.6, 3.7, 5.2], "RPBE": [0.38, 1.21, 2.0, 4.0, 5.5], "bonds_at_the_saddle": "C–H 1.50 Å", "log10_prefactor": 14.6}, {"step": "C2* + C* → CCC*", "times": "1/3", "rev-vdW-DF2": [0.3, 1.3, -0.9, 1.5, 3.2], "r²SCAN+rVV10": [0.37, 1.39, -1.9, 0.7, 2.5], "optB88-vdW": [0.32, 1.32, -1.2, 1.3, 3.0], "RPBE": [0.2, 1.22, -0.1, 2.1, 3.7], "bonds_at_the_saddle": "C–C 1.98 Å", "log10_prefactor": 12.9}, {"step": "2 H* → H2*, with no saddle by assumption", "times": "3", "note": "Many starts of H2* fell apart as they relaxed on the learned potential PET-MAD, so the simulation lets it split and rejoin with no saddle, beside any path that has one. DFT didn't test that.", "reaction_energy_eV": {"rev-vdW-DF2": 0.52, "r²SCAN+rVV10": 0.66, "optB88-vdW": 0.5, "RPBE": 0.49}}, {"step": "H2* → H2(g)", "times": "3", "rev-vdW-DF2": [0.78, 0.78, 6.4, 7.8, 8.7], "r²SCAN+rVV10": [0.94, 0.94, 4.7, 6.4, 7.5], "optB88-vdW": [0.69, 0.69, 7.4, 8.6, 9.4], "RPBE": [0.56, 0.56, 8.7, 9.7, 10.4], "log10_prefactor": 14.7}, {"step": "Ru* → Ru(s)", "reaction_energy_eV": {"rev-vdW-DF2": -1.53, "r²SCAN+rVV10": -1.58, "optB88-vdW": -1.46, "RPBE": -1.42}}]}, {"dose": "H2", "sum": "4/3 CCC* + 8 H2(g) → 4 CH4(g)", "steps": [{"step": "H2(g) → H2*", "times": "8", "rev-vdW-DF2": [-0.78, 0.0, 5.8, 5.7, 5.7], "r²SCAN+rVV10": [-0.94, 0.0, 5.8, 5.7, 5.7], "optB88-vdW": [-0.69, 0.0, 5.8, 5.7, 5.7], "RPBE": [-0.56, 0.0, 5.8, 5.7, 5.7]}, {"step": "H2* → 2 H*, with no saddle by assumption", "times": "8", "note": "Many starts of H2* fell apart as they relaxed on the learned potential PET-MAD, so the simulation lets it split and rejoin with no saddle, beside any path that has one. DFT didn't test that.", "reaction_energy_eV": {"rev-vdW-DF2": -0.52, "r²SCAN+rVV10": -0.66, "optB88-vdW": -0.5, "RPBE": -0.49}}, {"step": "CCC* + H* → CHCC*", "times": "4/3", "rev-vdW-DF2": [-0.17, 0.74, 5.5, 6.9, 7.9], "r²SCAN+rVV10": [-0.06, 0.83, 4.5, 6.1, 7.2], "optB88-vdW": [-0.23, 0.75, 5.4, 6.8, 7.8], "RPBE": [-0.24, 0.74, 5.5, 6.9, 7.9], "bonds_at_the_saddle": "C–H 1.55 Å", "log10_prefactor": 13.4}, {"step": "CHCC* + H* → CH2CC*", "times": "4/3", "rev-vdW-DF2": [0.17, 0.64, 6.0, 7.3, 8.1], "r²SCAN+rVV10": [0.34, 0.75, 4.9, 6.3, 7.3], "optB88-vdW": [0.1, 0.65, 5.9, 7.2, 8.1], "RPBE": [0.06, 0.63, 6.2, 7.4, 8.3], "bonds_at_the_saddle": "C–H 1.52 Å", "log10_prefactor": 12.9}, {"step": "CH2CC* + H* → CH3CC*", "times": "4/3", "rev-vdW-DF2": [-0.13, 0.63, 6.2, 7.5, 8.3], "r²SCAN+rVV10": [-0.04, 0.66, 6.0, 7.2, 8.1], "optB88-vdW": [-0.2, 0.65, 6.0, 7.3, 8.2], "RPBE": [-0.21, 0.61, 6.5, 7.7, 8.5], "bonds_at_the_saddle": "C–H 1.61 Å", "log10_prefactor": 13.0}, {"step": "CH3CC* + H* → CH3CCH*", "times": "4/3", "rev-vdW-DF2": [-0.25, 0.81, 5.9, 7.4, 8.5], "r²SCAN+rVV10": [-0.18, 0.96, 4.3, 6.1, 7.4], "optB88-vdW": [-0.28, 0.82, 5.8, 7.3, 8.4], "RPBE": [-0.3, 0.61, 8.1, 9.2, 10.0], "bonds_at_the_saddle": "C–H 1.48 Å", "log10_prefactor": 14.5}, {"step": "CH3CCH* → CH2CCH* + H*", "times": "4/3", "rev-vdW-DF2": [0.31, 0.88, 4.9, 6.4, 7.4], "r²SCAN+rVV10": [0.26, 0.85, 5.2, 6.6, 7.6], "optB88-vdW": [0.38, 0.96, 4.1, 5.6, 6.7], "RPBE": [0.39, 0.94, 4.3, 5.8, 6.9], "bonds_at_the_saddle": "C–H 1.64 Å", "log10_prefactor": 14.1}, {"step": "CH2CCH* → CH2C* + CH*", "times": "4/3", "rev-vdW-DF2": [-0.42, 0.94, 3.5, 5.2, 6.4], "r²SCAN+rVV10": [-0.57, 0.91, 3.8, 5.5, 6.6], "optB88-vdW": [-0.36, 0.91, 3.8, 5.4, 6.6], "RPBE": [-0.4, 0.99, 3.0, 4.7, 6.0], "bonds_at_the_saddle": "C–C 1.88 Å", "log10_prefactor": 13.4}, {"step": "CH2C* → CHC* + H*", "times": "4/3", "rev-vdW-DF2": [-0.1, 0.77, 6.5, 7.8, 8.6], "r²SCAN+rVV10": [-0.23, 0.76, 6.6, 7.8, 8.7], "optB88-vdW": [-0.06, 0.8, 6.1, 7.5, 8.4], "RPBE": [0.09, 0.78, 6.4, 7.6, 8.5], "bonds_at_the_saddle": "C–H 1.54 Å", "log10_prefactor": 14.5}, {"step": "CHC* + H* → C2H2*", "times": "4/3", "rev-vdW-DF2": [-0.31, 0.96, 3.9, 5.7, 6.9], "r²SCAN+rVV10": [-0.24, 1.09, 2.5, 4.5, 6.0], "optB88-vdW": [-0.33, 0.98, 3.7, 5.5, 6.8], "RPBE": [-0.37, 0.88, 4.7, 6.3, 7.5], "bonds_at_the_saddle": "C–H 1.53 Å", "log10_prefactor": 14.1}, {"step": "C2H2* → 2 CH*", "times": "4/3", "rev-vdW-DF2": [-0.08, 1.3, -0.2, 2.2, 3.8], "r²SCAN+rVV10": [-0.22, 1.3, -0.1, 2.2, 3.9], "optB88-vdW": [-0.03, 1.3, -0.2, 2.2, 3.8], "RPBE": [-0.1, 1.32, -0.3, 2.0, 3.7], "bonds_at_the_saddle": "C–C 2.08 Å", "log10_prefactor": 13.6}, {"step": "CH* + H* → CH2*", "times": "4", "rev-vdW-DF2": [0.67, 0.87, 3.7, 5.4, 6.5], "r²SCAN+rVV10": [0.82, 0.99, 2.4, 4.3, 5.6], "optB88-vdW": [0.6, 0.87, 3.8, 5.4, 6.6], "RPBE": [0.61, 0.85, 3.9, 5.6, 6.7], "bonds_at_the_saddle": "C–H 1.40 Å", "log10_prefactor": 13.1}, {"step": "CH2* + H* → CH3*", "times": "4", "rev-vdW-DF2": [0.27, 0.57, 6.8, 8.0, 8.7], "r²SCAN+rVV10": [0.37, 0.68, 5.6, 7.0, 7.9], "optB88-vdW": [0.24, 0.57, 6.8, 8.0, 8.7], "RPBE": [0.24, 0.55, 7.0, 8.1, 8.9], "bonds_at_the_saddle": "C–H 1.59 Å", "log10_prefactor": 13.0}, {"step": "CH3* + H* → CH4*", "times": "4", "rev-vdW-DF2": [0.2, 0.79, 5.4, 7.0, 8.2], "r²SCAN+rVV10": [0.37, 0.97, 3.5, 5.5, 6.8], "optB88-vdW": [0.04, 0.73, 6.1, 7.6, 8.7], "RPBE": [-0.13, 0.62, 7.3, 8.6, 9.5], "bonds_at_the_saddle": "C–H 1.55 Å", "log10_prefactor": 14.0}, {"step": "CH4* → CH4(g)", "times": "4", "rev-vdW-DF2": [0.2, 0.2, 11.3, 11.5, 11.6], "r²SCAN+rVV10": [0.25, 0.25, 10.7, 11.0, 11.2], "optB88-vdW": [0.22, 0.22, 11.0, 11.3, 11.4], "RPBE": [-0.13, 0.0, 13.0, 13.1, 13.1], "log10_prefactor": 13.2}]}]}, "competing_reactions": {"fastest_steps_of_each_reactant_and_ligand": {"Ru(tmm)(CO)3*": [{"step": "Ru(tmm)(CO)3* → Ru(tmm)(CO)2* + CO*", "rev-vdW-DF2": [-1.35, 0.0, 13.0, 13.1, 13.1], "r²SCAN+rVV10": [-1.64, 0.0, 13.0, 13.1, 13.1], "optB88-vdW": [-1.25, 0.0, 13.0, 13.1, 13.1], "RPBE": [-1.25, 0.0, 13.0, 13.1, 13.1], "bonds_at_the_saddle": "Ru–C 3.14 Å", "log10_prefactor": 13.1}, {"step": "Ru(tmm)(CO)3* → Ru(CO)3* + tmm*", "note": "Its top is the highest of several saddles.", "rev-vdW-DF2": [-1.09, 0.22, 11.1, 11.4, 11.6], "r²SCAN+rVV10": [-1.37, 0.12, 12.3, 12.3, 12.4], "optB88-vdW": [-0.96, 0.28, 10.6, 10.9, 11.2], "RPBE": [-0.86, 0.34, 9.8, 10.3, 10.7], "bonds_at_the_saddle": "Ru–C 2.21 Å", "log10_prefactor": 13.4}, {"step": "Ru(tmm)(CO)3* → Ru(CH2C(CH)CH2)(CO)3* + H*", "values": "as above"}, {"step": "Ru(tmm)(CO)3* → Ru(tmm)(CO)3(g)", "rev-vdW-DF2": [3.09, 3.09, -13.8, -8.1, -4.1], "r²SCAN+rVV10": [3.51, 3.51, -18.2, -11.7, -7.2], "optB88-vdW": [2.9, 2.9, -11.7, -6.3, -2.6], "RPBE": [0.92, 0.92, 9.4, 11.1, 12.2], "log10_prefactor": 19.2}], "AlCl3*": [{"step": "AlCl3* → AlCl2* + Cl*, with no saddle by assumption", "note": "Many starts of AlCl3* fell apart as they relaxed on the learned potential PET-MAD, so the simulation lets it split and rejoin with no saddle, beside any path that has one. DFT didn't test that.", "reaction_energy_eV": {"rev-vdW-DF2": 0.0, "r²SCAN+rVV10": 0.04, "optB88-vdW": 0.06, "RPBE": 0.02}}, {"step": "AlCl3* → AlCl2* + Cl*", "rev-vdW-DF2": [0.0, 0.11, 11.6, 11.8, 11.9], "r²SCAN+rVV10": [0.04, 0.11, 11.6, 11.8, 12.0], "optB88-vdW": [0.06, 0.12, 11.4, 11.7, 11.8], "RPBE": [0.02, 0.17, 10.9, 11.2, 11.5], "bonds_at_the_saddle": "Al–Cl 2.43 Å", "log10_prefactor": 12.8}, {"step": "AlCl3* → AlCl3(g)", "rev-vdW-DF2": [2.3, 2.3, -7.3, -3.2, -0.4], "r²SCAN+rVV10": [2.6, 2.6, -10.5, -5.9, -2.7], "optB88-vdW": [2.28, 2.28, -7.1, -3.1, -0.3], "RPBE": [1.22, 1.22, 4.2, 6.3, 7.7], "log10_prefactor": 17.0}], "H2*": [{"step": "H2* → 2 H*", "rev-vdW-DF2": [-0.52, 0.02, 13.0, 13.1, 13.1], "r²SCAN+rVV10": [-0.66, 0.01, 13.0, 13.1, 13.1], "optB88-vdW": [-0.5, 0.03, 13.0, 13.1, 13.1], "RPBE": [-0.49, 0.02, 13.0, 13.1, 13.1], "bonds_at_the_saddle": "H–H 1.18 Å", "log10_prefactor": 13.2}, {"step": "H2* → H2(g)", "values": "as above"}], "tmm*": [{"step": "tmm* → CH2C(CH)CH2* + H*", "rev-vdW-DF2": [0.0, 0.51, 9.1, 9.7, 10.2], "r²SCAN+rVV10": [-0.18, 0.42, 10.1, 10.6, 10.9], "optB88-vdW": [0.09, 0.61, 8.0, 8.9, 9.5], "RPBE": [0.11, 0.62, 7.9, 8.8, 9.4], "bonds_at_the_saddle": "C–H 1.59 Å", "log10_prefactor": 14.2}], "CO*": [{"step": "CO* → C* + O*", "rev-vdW-DF2": [-0.01, 1.72, -5.9, -2.8, -0.6], "r²SCAN+rVV10": [-0.24, 1.76, -6.2, -3.1, -0.8], "optB88-vdW": [0.01, 1.74, -6.1, -3.0, -0.8], "RPBE": [0.45, 2.13, -10.2, -6.3, -3.6], "bonds_at_the_saddle": "C–O 1.71 Å", "log10_prefactor": 12.4}, {"step": "CO* → CO(g)", "values": "as above"}]}, "the_precursor_alone": {"about": "One dose and purge of the precursor on the clean face at 400 °C, in rev-vdW-DF2's simulation.", "gases_given_off_less_taken_up_per_nm2": {"CO(g)": 12, "H2(g)": 12, "Ru(tmm)(CO)3(g)": -4.0}, "left_on_each_nm2": {"CCC*": 5.3, "Al*": 0.15}, "one_of_its_routes": "Ru(tmm)(CO)3(g) → Ru(s) + 4/3 CCC* + 3 CO(g) + 3 H2(g)", "steps": [{"step": "Ru(tmm)(CO)3(g) → Ru(tmm)(CO)3*", "values": "as above"}, {"step": "Ru(tmm)(CO)3* → Ru(tmm)(CO)2* + CO*", "values": "as above"}, {"step": "Ru(tmm)(CO)2* → Ru(tmm)(CO)* + CO*", "rev-vdW-DF2": [-0.28, 0.25, 10.3, 10.8, 11.1], "r²SCAN+rVV10": [-0.11, 9.9, 10.5, 10.8], "optB88-vdW": [-0.38, 0.22, 10.6, 11.0, 11.3], "RPBE": [-0.66, 0.23, 10.5, 11.0, 11.3], "bonds_at_the_saddle": "Ru–C 2.42 Å", "log10_prefactor": 13.0}, {"step": "Ru(tmm)(CO)* → Ru(tmm)* + CO*", "rev-vdW-DF2": [-0.2, 0.25, 9.9, 10.4, 10.7], "r²SCAN+rVV10": [-0.19, 0.21, 10.4, 10.8, 11.0], "optB88-vdW": [-0.2, 0.26, 9.9, 10.3, 10.7], "RPBE": [-0.26, 0.27, 9.7, 10.2, 10.6], "bonds_at_the_saddle": "Ru–C 2.86 Å", "log10_prefactor": 12.6}, {"step": "Ru(tmm)* → Ru(CH2C(CH)CH2)* + H*", "rev-vdW-DF2": [-0.18, 0.28, 11.2, 11.6, 11.8], "r²SCAN+rVV10": [-0.26, 11.1, 11.5, 11.7], "optB88-vdW": [-0.13, 0.33, 10.6, 11.1, 11.4], "RPBE": [-0.13, 0.32, 10.7, 11.2, 11.5], "bonds_at_the_saddle": "C–H 1.62 Å", "log10_prefactor": 14.0}, {"step": "Ru(CH2C(CH)CH2)* → Ru* + CH2C(CH)CH2*", "rev-vdW-DF2": [0.56, 1.03, 1.8, 3.7, 5.1], "r²SCAN+rVV10": [0.56, 1.11, 1.0, 3.1, 4.5], "optB88-vdW": [0.56, 1.02, 1.9, 3.8, 5.2], "RPBE": [0.63, 1.09, 1.1, 3.2, 4.6], "bonds_at_the_saddle": "Ru–C 3.01 Å", "log10_prefactor": 12.8}, {"step": "CH2C(CH)CH2* → CH2C(C)CH2* + H*", "values": "as above"}, {"step": "CH2C(C)CH2* → CH2C(C)CH* + H*", "values": "as above"}, {"step": "CH2C(C)CH* → CH2CC* + CH*", "values": "as above"}, {"step": "CH2CC* → CHCC* + H*", "values": "as above"}, {"step": "CHCC* → CCC* + H*", "values": "as above"}, {"step": "CO* → CO(g)", "times": "3", "values": "as above"}, {"step": "CH* → C* + H*", "times": "1/3", "values": "as above"}, {"step": "2 CH* → C2H2*", "times": "1/3", "values": "as above"}, {"step": "C2H2* → CHC* + H*", "times": "1/3", "values": "as above"}, {"step": "CHC* → C2* + H*", "times": "1/3", "values": "as above"}, {"step": "C2* + C* → CCC*", "times": "1/3", "values": "as above"}, {"step": "2 H* → H2*, with no saddle by assumption", "times": "3", "values": "as above"}, {"step": "H2* → H2(g)", "times": "3", "values": "as above"}, {"step": "Ru* → Ru(s)", "values": "as above"}]}, "by_thermodynamics": {"about": "Each reactant's most favourable overall reaction by itself or with the film, whatever its rate, among the calculated solids and this network's gases, by rev-vdW-DF2's free energy at 300 °C.", "Ru(tmm)(CO)3": {"reaction": "2 RuAl(s) + Ru(tmm)(CO)3(g) → Al2O3(s) + 3 Ru(s) + 11/2 C(s) + 3/2 CH4(g)", "electronic energy, and free energy at 200, 300 and 400 °C with each gas at 1 bar, in eV": {"rev-vdW-DF2": [-11.11, -10.55, -10.43, -10.3], "r²SCAN+rVV10": [-11.76, -11.2, -11.08, -10.95], "optB88-vdW": [-11.56, -11.0, -10.88, -10.75], "RPBE": [-7.97, -7.41, -7.29, -7.16]}, "agreement": "The functionals agree on the sign at 300 °C, where they differ by up to 3.79 eV, or 38% of its mean size."}, "AlCl3": {"reaction": "AlCl3(g) → 1/2 [AlCl3]2(g)", "electronic energy, and free energy at 200, 300 and 400 °C with each gas at 1 bar, in eV": {"rev-vdW-DF2": [-0.63, -0.22, -0.14, -0.06], "r²SCAN+rVV10": [-0.72, -0.3, -0.23, -0.15], "optB88-vdW": [-0.65, -0.24, -0.16, -0.08], "RPBE": [-0.46, -0.05, 0.03, 0.11]}, "agreement": "The functionals disagree on the sign at 300 °C, where they differ by up to 0.26 eV, or 186% of its mean size."}, "H2": "none"}, "decomposition_in_the_gas": {"method": "Single points in Gaussian bases in our DFT code, on PBE0-D3(BJ) structures, for the single steps that a search with the learned potential OrbMol-v2 found likeliest. Saddles have transition-state theory's rates, and bonds that break without one a ceiling, from rejoining at every collision. The rates are for 10 Pa of the vapour in 100 Pa of N2, and are forward ones alone, so less is lost where the products rejoin. Surfaces, chains and routes of several steps aren't counted, and can be far faster. Against 5 measured rates of silanes' and aluminium alkyls' eliminations at high pressure, the rates were off by a mean factor of 18.1 in ωB97M-V, 19.8 in PBE0-D3(BJ) and 86.0 in r²SCAN-D4. As free-energy barriers, in ωB97M-V, 8 differences between them of over 0.2 eV (0.68 on average) were 29% off, and 100% had the right sign. So ωB97M-V missed our pass mark (tenfold, with differences under 50% off and 85% right in sign). No transition metal's rate was checked, nor the slowing at low pressure. These rates aren't in the simulation.", "Ru(tmm)(CO)3": {"fastest_at_400_°C": "Ru(tmm)(CO)3 → Ru(tmm)(CO)2 + CO", "log10 of a ceiling on the calculated channels' forward rate per second at 200, 300 and 400 °C": {"ωB97M-V": [-0.9, 2.5, 4.6], "PBE0-D3(BJ)": [-3.2, 0.6, 3.2], "r²SCAN-D4": [-3.7, 0.2, 2.9], "ωB97M(2)": [-2.6, 1.1, 3.6], "CCSD(T)": [-1.5, 2.0, 4.3]}}, "AlCl3": {"fastest_at_400_°C": "AlCl3 → AlCl2 + Cl", "log10 of a ceiling on the calculated channels' forward rate per second at 200, 300 and 400 °C": {"ωB97M-V": [-40.4, -30.4, -24.0], "PBE0-D3(BJ)": [-38.6, -28.8, -22.6], "r²SCAN-D4": [-38.8, -29.1, -22.9], "ωB97M(2)": [-39.3, -29.6, -23.4], "CCSD(T)": [-39.3, -29.6, -23.4]}, "notes_on_the_results": {"doubts": ["The splitting of Al2Cl6 isn't counted as decomposition. In ωB97M-V, 0.134% of the formula units in 10 Pa are single AlCl3 at 100 °C, and 99.8% at 400 °C. The total lacks their reactions with each other, and the oligomers' own channels."]}}, "H2": {"fastest_at_400_°C": "H2 → 2 H", "log10 of a ceiling on the calculated channels' forward rate per second at 200, 300 and 400 °C": {"ωB97M-V": [-39.8, -31.6, -25.8], "PBE0-D3(BJ)": [-38.0, -30.1, -24.5], "r²SCAN-D4": [-39.4, -31.3, -25.6], "ωB97M(2)": [-39.8, -31.6, -25.8], "CCSD(T)": [-40.2, -31.9, -26.1]}}}}, "simulated_growth": {"about": "Simulated every 25 °C. Growth is the metal's atoms a nm² in the last cycle, and counts from 0.15. It's unlimited, as in chemical vapour deposition, if it's over 30 or if a dose of the precursor by itself still deposits over a quarter as much after 200 to 1,900 s of it, on the shared steps, which lack any traps or routes that this cycle's add. That deposit may then still be changing, by tenfold or more. What one reactant deposits otherwise is named at about that share, and etching is a net loss of the metal. Such rates assume an endless supply of gas. Self-limited growth needn't be saturated, since the cycle may clear the residues that stop a reactant by itself. A window is where growth is self-limited, the metal's share of the deposit is within 9 at.% of the film's, the precursor doesn't go on depositing with its residues, and no foreign solid is named. One is named only if it's favoured at the end of every dose (in unlimited growth, of the precursor's), among the elements and the incomplete set of compounds, nearly all binary, that were calculated. The face also has to hold over one atom a nm² of each of its foreign elements, even if only in whole ligands, so a solid may be favoured within a window too. Of several, the one that gains most for each of its atoms is named, though another may be more stable. All four functionals put every checked deposition from a halide, a carbonyl or RuO4 too far uphill, by about half of its enthalpy's mean size, so a lack of growth, or etching, may be false even where they agree.", "doubt": "The precursor's carbon has no sink in the model's main runs, so any that stays shuts the face, and limits the growth by assumption. A lack of deposition by the precursor alone, or a window's upper end, is therefore no sign that it's stable. In the other limit, if its carbon can also become graphite with no barrier, which may be too easy, the precursor alone first goes on depositing at 150 °C in rev-vdW-DF2. Only bare C atoms and chains become graphite, so any other fragments can jam the face, and delay that by over 100 K.", "rev-vdW-DF2": {"outcomes": {"50 to 125 °C": "no growth of RuAl, with solid Al2O3 favoured", "150 to 175 °C": "no growth of RuAl", "200 to 250 °C": "self-limited growth, off the film's composition, with solid C favoured", "275 to 650 °C": "self-limited growth, off the film's composition"}, "°C": [100, 150, 200, 250, 300, 350, 400], "Ru in a cycle": [0.0082, 0.04, 0.18, 3.0, 3.7, 3.7, 3.6], "Al in a cycle": [0, 0, 0, 0.066, 0.25, 0.4, 0.92], "Ru from the precursor alone, with no sink for its carbon": [0.011, 0, 0, 0, 0, 0, 0], "Ru from the precursor alone, if its residues can form solids, and its carbon graphite, with no barrier": [0.015, 0.33, 9.9, 170, 1400, 7600, 36000], "still_changing_in_the_last_cycle": "50 °C", "C left in broken ligands by its first dose": [6.3, 6.4, 16, 16, 16, 16, 16], "at_175_°C_where_the_cycles_give_no_growth": {"left_on_each_nm2": {"AlCl*": 4.3, "CCC*": 3.8, "AlHCl*": 2.2, "CHCC*": 1.4}, "most_limiting_step": "CH2CCH* → CH2C* + CH*, in the dose and purge of H2. Its barrier on the bare face is 0.94 eV. Made ten times faster both ways, it raises the growth a few cycles later from 0.053 to 0.096, the most of 18 tried that pile up no residue. Over the last 20 of 200 more cycles the mean growth is 0.096 with that haste, and 0.053 without."}}, "r²SCAN+rVV10": {"outcomes": {"50 to 150 °C": "no growth of RuAl, with solid Al2O3 favoured", "175 to 225 °C": "no growth of RuAl", "250 to 275 °C": "self-limited growth, off the film's composition, with solid C favoured", "300 to 650 °C": "self-limited growth, off the film's composition"}, "°C": [100, 150, 200, 250, 300, 350, 400], "Ru in a cycle": [0.0055, 0.055, 0.046, 0.47, 3.5, 3.6, 3.6], "Al in a cycle": [0, 0, 0, 0.042, 0.28, 0.47, 0.75], "Ru from the precursor alone, with no sink for its carbon": [0, 0.015, 0, 0, 0, 0, 0], "Ru from the precursor alone, if its residues can form solids, and its carbon graphite, with no barrier": [0.018, 0.19, 2.1, 41, 550, 4300, 19000], "C left in broken ligands by its first dose": [6.8, 6.5, 9.1, 16, 16, 16, 16], "at_225_°C_where_the_cycles_give_no_growth": {"left_on_each_nm2": {"H*": 6.5, "CCC*": 4.3, "Cl*": 3.2, "AlH2Cl*": 2.1}, "most_limiting_step": "CH2CCH* → CH2C* + CH*, in the dose and purge of H2. Its barrier on the bare face is 0.91 eV. Made ten times faster both ways, it raises the growth a few cycles later from 0.1 to 0.3, the most of 26 tried that pile up no residue. Over the last 20 of 200 more cycles the mean growth is 0.3 with that haste, and 0.1 without."}}, "optB88-vdW": {"outcomes": {"50 to 125 °C": "no growth of RuAl, with solid Al2O3 favoured", "150 °C": "no growth of RuAl", "175 °C": "no growth of RuAl, with solid C favoured", "200 to 250 °C": "self-limited growth, off the film's composition, with solid C favoured", "275 to 400 °C": "self-limited growth, off the film's composition", "425 to 450 °C": "self-limited growth, off the film's composition, with solid C favoured; a dose converts or removes nearly all of the main solid within reach, so the amounts may depend on that assumed depth", "475 to 650 °C": "self-limited growth, off the film's composition, with solid C favoured"}, "°C": [100, 150, 200, 250, 300, 350, 400], "Ru in a cycle": [0.0062, 0.098, 0.56, 3.6, 3.8, 3.8, 3.7], "Al in a cycle": [0, 0, 0.0062, 0.034, 0.1, 0.22, 0.77], "Ru from the precursor alone, with no sink for its carbon": [0, 0, 0, 0, 0, 0, 0], "Ru from the precursor alone, if its residues can form solids, and its carbon graphite, with no barrier": [0.0054, 0.37, 11, 150, 1400, 10000, 40000], "earlier_cycles_that_did_grow_where_the_last_doesn't,_if_ten_or_more": {"150 °C": 14}, "C left in broken ligands by its first dose": [5.4, 6.8, 16, 16, 16, 16, 16], "at_175_°C_where_the_cycles_give_no_growth": {"left_on_each_nm2": {"AlCl*": 6.7, "CCC*": 3.9, "CHCC*": 1.1, "AlHCl*": 0.76}, "most_limiting_step": "CH3CHCH2* → CH3CHCH2(g), in the dose and purge of H2. Its barrier on the bare face is 1.27 eV. Made ten times faster both ways, it raises the growth a few cycles later from 0.12 to 0.33, the most of 23 tried that pile up no residue. Over the last 20 of 200 more cycles the mean growth is 0.33 with that haste, and 0.12 without."}}, "RPBE": {"outcomes": {"50 °C": "no growth of RuAl, with solid C favoured", "75 to 100 °C": "no growth of RuAl, with solid Al2O3 favoured", "125 to 175 °C": "self-limited growth, off the film's composition, with solid Al2O3 favoured", "200 to 450 °C": "self-limited growth, off the film's composition, with solid C favoured", "475 to 650 °C": "self-limited growth, off the film's composition"}, "°C": [100, 150, 200, 250, 300, 350, 400], "Ru in a cycle": [0.056, 0.43, 0.62, 0.69, 0.51, 0.36, 0.3], "Al in a cycle": [0, 0.01, 0, 0, 0, 0.0096, 0], "Ru from the precursor alone, with no sink for its carbon": [0.017, 0, 0, 0, 0.0062, 0.0097, 0], "Ru from the precursor alone, if its residues can form solids, and its carbon graphite, with no barrier": [0.021, 0.26, 1.2, 7.1, 44, 220, 910], "C left in broken ligands by its first dose": [5.1, 5.4, 6.4, 8.5, 6.3, 4.8, 4.5], "at_100_°C_where_the_cycles_give_no_growth": {"left_on_each_nm2": {"CO*": 7.1, "AlCl*": 3.6, "AlHCl*": 3.0, "AlH2Cl*": 1.1}, "most_limiting_step": "CO* → CO(g), in the dose and purge of AlCl3. Its barrier on the bare face is 1.90 eV. Made ten times faster both ways, it raises the growth a few cycles later from 0.056 to 0.18, the most of 23 tried that pile up no residue. Over the last 20 of 200 more cycles the mean growth is 0.18 with that haste, and 0.056 without."}}, "rev-vdW-DF2, if every adsorbate crowds every other": {"50 to 125 °C": "no growth of RuAl, with solid Al2O3 favoured", "150 to 175 °C": "self-limited growth, off the film's composition, with solid Al2O3 favoured", "200 to 400 °C": "self-limited growth, off the film's composition", "425 °C": "self-limited growth, off the film's composition, with solid C favoured", "450 to 650 °C": "self-limited growth, off the film's composition"}, "rev-vdW-DF2, if a metal atom can join or leave the film with one halogen, as at a kink": {"50 to 125 °C": "no growth of RuAl, with solid Al2O3 favoured", "150 to 175 °C": "no growth of RuAl", "200 to 250 °C": "self-limited growth, off the film's composition, with solid C favoured", "275 to 650 °C": "self-limited growth, off the film's composition"}}, "one_simulated_cycle": {"about": "Cycle 54 of rev-vdW-DF2's simulation at 300 °C, on each nm². Only the largest amounts are given.", "doses": [{"dose": "Ru(tmm)(CO)3", "gases_given_off_less_taken_up": {"CO(g)": 11, "H2(g)": 11, "Ru(tmm)(CO)3(g)": -3.7}, "left_after_its_purge": {"CCC*": 5.3, "AlCl*": 4.3, "Cl*": 2.2}, "change_in_solids": {"Ru(s)": 3.6, "RuAl(s)": 0.033}}, {"dose": "AlCl3", "gases_given_off_less_taken_up": {"AlCl3(g)": -0.12, "[AlCl3]2(g)": -0.064}, "left_after_its_purge": {"CCC*": 5.3, "AlCl*": 5.2, "Cl*": 2.0}, "change_in_solids": {"Ru(s)": 0.62, "RuAl(s)": -0.62}}, {"dose": "H2", "gases_given_off_less_taken_up": {"H2(g)": -21, "CH4(g)": 6.2, "CH3CHCH2(g)": 2.4, "HCl(g)": 0.74, "C2H4(g)": 0.66, "CH3CCH(g)": 0.005}, "left_after_its_purge": {"AlCl*": 4.4, "Cl*": 2.2, "C*": 1.1, "Al*": 0.051}, "change_in_solids": {"Ru(s)": -0.84, "RuAl(s)": 0.83}}]}, "simulated_window_up_to_400_°C": {"rev-vdW-DF2": "none", "r²SCAN+rVV10": "none", "optB88-vdW": "none", "RPBE": "none", "agreement": "No functional has one.", "rev-vdW-DF2, if every adsorbate crowds every other": "none", "rev-vdW-DF2, if a metal atom can join or leave the film with one halogen, as at a kink": "none", "self-limited growth, without the window's other conditions": {"rev-vdW-DF2": "200 to 400 °C", "r²SCAN+rVV10": "250 to 400 °C", "optB88-vdW": "200 to 400 °C", "RPBE": "125 to 400 °C"}}}